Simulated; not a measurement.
{"formula": "SrRhF6", "space_group": "R-3", "property": "magnetic ground state among collinear orders", "method": {"name": "r²SCAN", "program": "dft", "known_error": "On insulators without a U in our tests, it told rightly whether a magnet has a net moment or is an antiferromagnet in 124 of 135, missed measured ordered moments by 0.4 μB on average, and gave an order to 9 of 22 that really have none. Its competing phases and elements may have used one too. Put on one zero, their energies agreed within 0.13 meV per atom in nine of ten, but about one magnetic run in fifty ended in another state."}, "notes": ["The moments are spins alone, and a site's is that within a sphere whose radius is about 0.4 of its atom's shortest bond. That holds only a third to three quarters of a 4d or 5d ion's spin."], "caution": "Some of these results are doubtful; see the notes after them.", "values": {"magnetic_order": "ferromagnetic", "kind_of_order_is_decided_in_this_method": false, "net_moment_μB_per_formula_unit": 1.0, "magnetisation_T": 0.094, "site_moments_μB": {"Rh": 0.59, "F": 0.04}, "list_of_orders": [{"order": "parallel spins", "energy_meV_per_magnetic_atom": 0}, {"order": "spins opposed in 2/3 of the Rh–Rh pairs at 5.32 Å and 1/3 at 5.91 Å", "energy_meV_per_magnetic_atom": 0.2}, {"order": "spins opposed in 2/3 of the Rh–Rh pairs at 5.32 Å and 2/3 at 5.91 Å", "energy_meV_per_magnetic_atom": 0.3}, {"order": "spins opposed in none of the Rh–Rh pairs at 5.32 Å and all at 5.91 Å", "energy_meV_per_magnetic_atom": 0.5}]}, "structure": {"cell": {"a": 5.316, "c": 15.145}, "sites": [["Sr", "3a", 0, 0, 0], ["Rh", "3b", 0, 0, 0.5], ["F", "18f", 0.0284, 0.3039, 0.4254]], "relaxed_in": "r²SCAN", "starting_structure": "a calculated one from the Alexandria database"}, "ground_state": {"method": "r²SCAN", "program": "dft", "energy_above_hull_meV_per_atom": 36}, "notes_on_the_results": {"notes": ["By their coarse meshes of k-points, the list's energies can be several meV off.", "The lowest orders that were compared lie within 1 meV per magnetic atom of each other, so in this method the crystal would order only below about 10 K, if at all, unless other pairs of spins couple more strongly.", "The crystal lies 36 meV per atom above another structure of this formula, one built by analogy with a form of BaIrF₆, in space group R-3 too but with its atoms arranged differently.", "Another structure of this formula, one from the Materials Project in space group R-3m, lies 30 meV per atom below the crystal.", "The magnetic order is undecided, since the lowest states are too close to rank with confidence. One of them has opposed spins and no net moment, and the values are for another.", "This is the lowest state found from five collinear starts. The list's distances and energies, per Rh, are from rougher runs with fewer k-points, on the structure relaxed from parallel spins. With the full k-points, and relaxed only where that promised a gain, the best other state lies 0.2 meV per Rh higher. The gap depends on the order: in r²SCAN and on the same k-points, another state, with opposed spins and no net moment, has a gap that is 0.13 eV wider. The list leaves out the state without moments, which lies at +286.", "Without a U, the gap in r²SCAN of a compound with moments on an open d shell can be several times too narrow.", "The ground state leaves out spin–orbit coupling, which is strong on Rh, and can change or remove the moments, and with them the order and any gap."]}}